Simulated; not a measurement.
{"formula": "MgZnTi2O6", "space_group": "R3", "property": "lattice thermal conductivity", "of": {"temperature_K": 600}, "method": {"name": "the phonons' Boltzmann equation with three-phonon, four-phonon and isotope scattering, and wave-like tunnelling between branches, on forces from r²SCAN", "program": "The DFT code, phono3py 4.13 and FourPhonon 1.3, with our own scripts for the force constants", "known_error": "In our test of r²SCAN near 300 K on 7 crystals with such strongly damped phonons, it was typically a factor of 1.4 from the measured value, and mostly too low."}, "notes": ["Mg and Zn are ordered here on sites with like surroundings, over which a real sample may mix them at random. The conductivity is the ordered model's. Scattering by disorder is left out, so the disordered alloy's may be several times lower, above all where it mixes unlike masses.", "The conductivity is a mean over directions, for the perfect lattice as it is at 0 K, whether or not that survives to this temperature.", "The force constants were fitted to the forces in 142 randomly displaced supercells, with Born charges found by perturbation theory with r²SCAN.", "The strongest bonds set the cubic forces' share, which says little of a loosely held atom.", "The carriers' medians are weighted by the heat that each mode carries, and that of the free path needn't be the product of the other two. These medians follow whichever modes still carry the heat, so more scattering can raise them.", "Branches are counted from the lowest at each wavevector.", "The phonons' mesh has 1,089 wavevectors, and a listed mode's share of the heat is that of all its equivalent wavevectors together. The modes nearest Γ also stand for the longer waves that the mesh misses, so their shares, and those of the lowest frequencies, depend on the mesh. The four-phonon rates are sampled at random, so the lifetime and share of a mode that is scattered mostly that way can be far off.", "Tunnelling between branches is in the conductivity, and is left out of the shares of the heat and of the medians.", "An element's sites are numbered in the order in which the structure lists them.", "Wavevectors q are in the reciprocal axes of the conventional cell.", "The remaining notes are on the crystal's structure and ground state.", "In a wide-gap oxide of Ti, V, Nb, Ta, Mo or W, the gap in r²SCAN is typically 0 to 15% below the measured edge of absorption, by our tests."], "caution": "Some of these results are doubtful; see the notes after them.", "structure": {"cell": {"a": 5.06, "c": 13.89}, "sites": [["Mg", "3a", 0, 0, 0], ["Zn", "3a", 0, 0, 0.2847], ["Ti", "3a", 0, 0, 0.4995], ["Ti", "3a", 0, 0, 0.7895], ["O", "9b", 0.0167, 0.6482, 0.0669], ["O", "9b", 0.0399, 0.3506, 0.5592]], "relaxed_in": "r²SCAN", "starting_structure": "a calculated one from the Materials Project"}, "values": {"conductivity_W_per_m_K": 3.4, "conductivity_by_axis_W_per_m_K": {"a": 3.6, "b": 3.6, "c": 3.1}, "isotopically_pure_conductivity_W_per_m_K": 3.4, "conductivity_in_100_nm_grains_W_per_m_K": 2.8, "conductivity_by_axis_within_one_100_nm_grain_W_per_m_K": {"a": 3.0, "b": 3.0, "c": 2.5}, "frequency_below_which_heat_is_carried_in_100_nm_grains_cm-1": {"50%": 85, "90%": 358}, "percent_of_heat_by_the_lowest_three_branches_in_100_nm_grains": 76, "lattice_thermal_diffusivity_mm2_per_s": 0.92, "isochoric_heat_capacity_MJ_per_m3_K": 3.72, "heat_carriers": {"median_free_path_nm": 19, "median_speed_km_per_s": 4.1, "median_lifetime_ps": 3.6, "percent_of_heat_capacity_that_carries_half_the_heat": 0.32}, "frequency_below_which_heat_is_carried_cm-1": {"50%": 73, "90%": 296}, "percent_of_heat_by_frequency_cm-1": {"0 to 50": 21, "50 to 100": 47, "100 to 150": 14, "150 to 200": 4, "200 to 250": 3, "250 to 300": 2, "300 to 350": 2, "350 to 400": 2, "400 to 450": 1, "450 to 500": 1, "over 500": 4}, "percent_of_heat_by_branch": {"1": 18, "2": 34, "3": 30, "4": 1, "5": 2, "6": 2, "7 to 30": 13}, "modes_that_carry_the_most_heat": [{"branch": 3, "at": "q = (1/11, 0, 0)", "equivalent_wavevectors": 6, "frequency_cm-1": 60, "speed_km_per_s": 8.5, "lifetime_ps": 11, "percent_of_heat": 11.3}, {"branch": 2, "at": "q = (0, 1/11, 1/3)", "equivalent_wavevectors": 6, "frequency_cm-1": 49, "speed_km_per_s": 4.6, "lifetime_ps": 17, "percent_of_heat": 5.0}, {"branch": 3, "at": "q = (0, 0, 1/3)", "equivalent_wavevectors": 2, "frequency_cm-1": 61, "speed_km_per_s": 7.4, "lifetime_ps": 14, "percent_of_heat": 5.0}, {"branch": 2, "at": "q = (1/11, 0, 0)", "equivalent_wavevectors": 6, "frequency_cm-1": 31, "speed_km_per_s": 4.5, "lifetime_ps": 16, "percent_of_heat": 4.7}, {"branch": 2, "at": "q = (1/11, 0, 1/3)", "equivalent_wavevectors": 6, "frequency_cm-1": 48, "speed_km_per_s": 4.5, "lifetime_ps": 15, "percent_of_heat": 4.3}, {"branch": 3, "at": "q = (1/11, 0, 1/3)", "equivalent_wavevectors": 6, "frequency_cm-1": 81, "speed_km_per_s": 7.4, "lifetime_ps": 3.6, "percent_of_heat": 2.8}, {"branch": 3, "at": "q = (1/11, 1/11, 0)", "equivalent_wavevectors": 6, "frequency_cm-1": 101, "speed_km_per_s": 7.8, "lifetime_ps": 3.4, "percent_of_heat": 2.4}, {"branch": 1, "at": "q = (1/11, 0, 0)", "equivalent_wavevectors": 6, "frequency_cm-1": 26, "speed_km_per_s": 3.8, "lifetime_ps": 10, "percent_of_heat": 2.2}], "heat_capacity_weighted_anharmonic_linewidth_percent_of_frequency": 6.0, "cubic_forces_at_classical_thermal_displacements_percent_of_harmonic": 21, "four_phonon_percent_of_heat_carrying_phonons_scattering": 17, "tunnelling_percent_of_conductivity": 27}, "ground_state": {"method": "r²SCAN", "program": "dft", "energy_above_hull_meV_per_atom": 4, "magnetic_order": "none"}, "notes_on_the_results": {"notes": ["The conductivity would be 15% higher without four-phonon scattering, and unchanged in the relaxation-time approximation.", "Our own correction for the longest sound waves, which phono3py's mesh samples poorly, gives 13% of the conductivity.", "The grains' walls are taken to scatter every phonon. The conductivity in grains includes 0.92 W/(m K) of tunnelling, which was calculated again with the walls' scattering added to the modes' widths. The values by axis within one grain include tunnelling.", "Tunnelling isn't calculated again for the mean values without four-phonon scattering and with one isotope of each element, but is held at 0.92 W/(m K).", "By the fitted force constants, the lowest optical mode at Γ is 151 cm⁻¹, moving the atoms mostly along c, with 68% of its kinetic energy on Zn and 16% on O; and the lowest mode of the waves that double the cell, at q = (0, 1/2, 1), is 108 cm⁻¹, with 48% of its kinetic energy on Zn, 38% on Ti (23% on Ti1 and 15% on Ti2) and 12% on O. A mode can be low because its atoms are heavy, so these shares needn't show which atom is held most loosely.", "At 600 K its phonons are strongly damped. Heat then also shifts their frequencies, which is left out, and can change the value by a third or more.", "A separate calculation of its harmonic spectrum, by frozen waves, found no imaginary mode at its own wavevectors."]}, "run_times": {"this_property": ["Drawing of randomly displaced supercells: 1 s on 4 vCPUs (Intel Xeon).", "r²SCAN single point, 124 runs: from 9 s (30 atoms, 9 k-points) to 22 s (40 atoms, 12 k-points) on 4 vCPUs, summing to 33 min.", "r²SCAN single point, 22 runs (50 atoms, 12 k-points): 6 to 14 s each on 16 vCPUs (AMD EPYC), summing to 3.4 min.", "r²SCAN DFPT permittivity and Born charges with their ground state (10 atoms, 98 k-points, further k-points of its own for the field's response): 7 s on 16 vCPUs (AMD EPYC).", "phono3py and FourPhonon, phonon Boltzmann transport with three-phonon scattering and randomly sampled four-phonon processes, after a fit of force constants to given forces (10 atoms, 1,089 three-phonon q-points): 4.5 min on 16 vCPUs (AMD EPYC).", "Together these used 4.3 vCPU-hours."]}}